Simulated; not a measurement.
{"series": "The ions of Ru(acac)ₙ(CO), in the gas", "what_changes": "the number of acac ligands, n", "about": "These values are gathered from the members' own records, and the series may have further members that aren't given here. A pair of members is compared in the methods that have both. The methods disagree on it if two put it in opposite orders, each by more than any stated margin, and it's otherwise too close to tell if one is within that margin. Signs are counted likewise. A percentage is null where the mean size is within the margin. Agreement between methods doesn't show that they're right.", "quantities": [{"quantity": "the vertical ionisation energy, in eV", "methods_and_checks": ["Single points in PySCF, in a triple-zeta basis with diffuse functions (quadruple zeta for CCSD(T)), on ωB97X-D3(BJ) structures, with a shared spin–orbit shift and, unless the value is vertical, zero-point energy. A member may never have been made. The check that follows covers only the members that are marked as within it. On 24 measured vertical ionisation energies of transition metals' compounds (d⁰ and d¹⁰ halides and oxides, metallocenes and two carbonyls), ωB97M-V is off by a mean of 0.22 eV (2.3%), which passes the limit of 5% that was set beforehand, as do its trends."], "members": [{"member": "Ru(CO)", "ωB97M-V": 7.68, "PBE0-D3(BJ)": 7.75, "r²SCAN-D4": 7.87, "B2GP-PLYP-D3(BJ)": 7.85, "CCSD(T)": 7.7}, {"member": "Ru(acac)(CO)", "ωB97M-V": 7.53, "PBE0-D3(BJ)": 7.44, "r²SCAN-D4": 7.41, "B2GP-PLYP-D3(BJ)": 7.64}, {"member": "Ru(acac)2(CO)", "ωB97M-V": 7.3, "PBE0-D3(BJ)": 7.08, "r²SCAN-D4": 6.85, "B2GP-PLYP-D3(BJ)": 7.28}], "agreement": {"margin": 0.05, "all methods": {"on_each_member's_sign": {"agree": 3, "disagree": 0}, "on_each_pair's_order": {"agree": 3, "disagree": 0}}, "PBE0-D3(BJ) against ωB97M-V": {"on_each_member's_sign": {"agree": 3, "disagree": 0}, "on_each_pair's_order": {"agree": 3, "disagree": 0}, "mean_difference": -0.08, "mean_absolute_difference_as_percent_of_the_mean_size": 1.7, "mean_absolute_difference_in_changes_between_members_as_percent_of_their_mean_size": 76.3}, "r²SCAN-D4 against ωB97M-V": {"on_each_member's_sign": {"agree": 3, "disagree": 0}, "on_each_pair's_order": {"agree": 3, "disagree": 0}, "mean_difference": -0.127, "mean_absolute_difference_as_percent_of_the_mean_size": 3.4, "mean_absolute_difference_in_changes_between_members_as_percent_of_their_mean_size": 168.4}, "B2GP-PLYP-D3(BJ) against ωB97M-V": {"on_each_member's_sign": {"agree": 3, "disagree": 0}, "on_each_pair's_order": {"agree": 3, "disagree": 0}, "mean_difference": 0.0867, "mean_absolute_difference_as_percent_of_the_mean_size": 1.3, "mean_absolute_difference_in_changes_between_members_as_percent_of_their_mean_size": 50.0}}}, {"quantity": "the adiabatic ionisation energy, in eV", "methods_and_checks": ["Single points in PySCF, in a triple-zeta basis with diffuse functions (quadruple zeta for CCSD(T)), on ωB97X-D3(BJ) structures, with a shared spin–orbit shift and, unless the value is vertical, zero-point energy. A member may never have been made. Each ion has the lowest form that any start reached. Other isomers weren't searched for, and may lie lower. The check that follows covers only the members that are marked as within it. On 23 measured adiabatic ionisation energies of transition metals' compounds (small oxides, carbonyls, Cp compounds and three monofluorides), ωB97M-V is off by a mean of 0.22 eV (2.9%), which passes the limit of 5% that was set beforehand, as do its trends."], "members": [{"member": "Ru(CO)", "ωB97M-V": 7.4, "PBE0-D3(BJ)": 7.59, "r²SCAN-D4": 7.8, "B2GP-PLYP-D3(BJ)": 7.68, "CCSD(T)": 7.53}, {"member": "Ru(acac)(CO)", "ωB97M-V": 7.11, "PBE0-D3(BJ)": 7.12, "r²SCAN-D4": 7.08, "B2GP-PLYP-D3(BJ)": 7.22}, {"member": "Ru(acac)2(CO)", "ωB97M-V": 6.97, "PBE0-D3(BJ)": 6.78, "r²SCAN-D4": 6.61, "B2GP-PLYP-D3(BJ)": 7.0}], "agreement": {"margin": 0.05, "all methods": {"on_each_member's_sign": {"agree": 3, "disagree": 0}, "on_each_pair's_order": {"agree": 3, "disagree": 0}}, "PBE0-D3(BJ) against ωB97M-V": {"on_each_member's_sign": {"agree": 3, "disagree": 0}, "on_each_pair's_order": {"agree": 3, "disagree": 0}, "mean_difference": 0.00333, "mean_absolute_difference_as_percent_of_the_mean_size": 1.8, "mean_absolute_difference_in_changes_between_members_as_percent_of_their_mean_size": 88.4}, "r²SCAN-D4 against ωB97M-V": {"on_each_member's_sign": {"agree": 3, "disagree": 0}, "on_each_pair's_order": {"agree": 3, "disagree": 0}, "mean_difference": 0.00333, "mean_absolute_difference_as_percent_of_the_mean_size": 3.7, "mean_absolute_difference_in_changes_between_members_as_percent_of_their_mean_size": 176.7}, "B2GP-PLYP-D3(BJ) against ωB97M-V": {"on_each_member's_sign": {"agree": 3, "disagree": 0}, "on_each_pair's_order": {"agree": 3, "disagree": 0}, "mean_difference": 0.14, "mean_absolute_difference_as_percent_of_the_mean_size": 2.0, "mean_absolute_difference_in_changes_between_members_as_percent_of_their_mean_size": 58.1}}}, {"quantity": "the adiabatic electron affinity, in eV", "methods_and_checks": ["Single points in PySCF, in a triple-zeta basis with diffuse functions (quadruple zeta for CCSD(T)), on ωB97X-D3(BJ) structures, with a shared spin–orbit shift and, unless the value is vertical, zero-point energy. A member may never have been made. Each ion has the lowest form that any start reached. Other isomers weren't searched for, and may lie lower. The check that follows covers only the members that are marked as within it. On 36 measured adiabatic electron affinities of transition metals' compounds (mostly oxides and carbonyls, with only two halides), ωB97M-V is off by a mean of 0.20 eV (9.8%), which passes the limit of 12% that was set beforehand, as do its trends."], "members": [{"member": "Ru(CO)", "note": "ωB97M-V is 0.42 eV from CCSD(T) for this value, so the main value is unsure. In the reference determinant of CCSD(T), Ru(CO)⁻ is a mixture of spins (⟨S²⟩ is 1.14, against 0.75 for a pure doublet), which makes CCSD(T) and B2GP-PLYP-D3(BJ) less sure.", "ωB97M-V": 0.92, "PBE0-D3(BJ)": 1.03, "r²SCAN-D4": 1.2, "B2GP-PLYP-D3(BJ)": 1.07, "CCSD(T)": 1.33}, {"member": "Ru(acac)(CO)", "note": "The singlet of Ru(acac)(CO)⁻ lies too close to its triplet to be sure of its spin.", "ωB97M-V": 1.11, "PBE0-D3(BJ)": 1.18, "r²SCAN-D4": 1.3, "B2GP-PLYP-D3(BJ)": 1.43}, {"member": "Ru(acac)2(CO)", "ωB97M-V": 1.07, "PBE0-D3(BJ)": 1.04, "r²SCAN-D4": 1.15, "B2GP-PLYP-D3(BJ)": 1.17}], "agreement": {"margin": 0.05, "all methods": {"on_each_member's_sign": {"agree": 3, "disagree": 0}, "on_each_pair's_order": {"agree": 1, "disagree": 0, "too_close_to_tell": 2}}, "PBE0-D3(BJ) against ωB97M-V": {"on_each_member's_sign": {"agree": 3, "disagree": 0}, "on_each_pair's_order": {"agree": 1, "disagree": 0, "too_close_to_tell": 2}, "mean_difference": 0.05, "mean_absolute_difference_as_percent_of_the_mean_size": 6.8, "mean_absolute_difference_in_changes_between_members_as_percent_of_their_mean_size": 73.7}, "r²SCAN-D4 against ωB97M-V": {"on_each_member's_sign": {"agree": 3, "disagree": 0}, "on_each_pair's_order": {"agree": 1, "disagree": 0, "too_close_to_tell": 2}, "mean_difference": 0.183, "mean_absolute_difference_as_percent_of_the_mean_size": 17.7, "mean_absolute_difference_in_changes_between_members_as_percent_of_their_mean_size": 105.3}, "B2GP-PLYP-D3(BJ) against ωB97M-V": {"on_each_member's_sign": {"agree": 3, "disagree": 0}, "on_each_pair's_order": {"agree": 2, "disagree": 0, "too_close_to_tell": 1}, "mean_difference": 0.19, "mean_absolute_difference_as_percent_of_the_mean_size": 18.4, "mean_absolute_difference_in_changes_between_members_as_percent_of_their_mean_size": 115.8}}}, {"quantity": "the peak of the total cross section for ionisation by electrons, in Å²", "methods_and_checks": ["The binary-encounter-Bethe (BEB) model, on PySCF's Hartree–Fock orbitals with its threshold moved to DFT's ionisation energy, or on G₀W₀'s levels from ωB97X-D3(BJ). Both have core potentials beyond Ne. On 1 measured peak cross section of a transition metal's compound, BEB on Hartree–Fock's levels is off by 0.30 Å² (2.0%), but that is too few to judge."], "members": [{"member": "Ru(CO)", "BEB on Hartree–Fock's levels": 9.43, "BEB on G₀W₀'s levels": 11.1}, {"member": "Ru(acac)(CO)", "BEB on Hartree–Fock's levels": 22.2, "BEB on G₀W₀'s levels": 26.2}, {"member": "Ru(acac)2(CO)", "BEB on Hartree–Fock's levels": 35.3, "BEB on G₀W₀'s levels": 42.1}], "agreement": {"BEB on G₀W₀'s levels against BEB on Hartree–Fock's levels": {"on_each_member's_sign": {"agree": 3, "disagree": 0}, "on_each_pair's_order": {"agree": 3, "disagree": 0}, "mean_difference": 4.16, "mean_absolute_difference_as_percent_of_the_mean_size": 18.6, "mean_absolute_difference_in_changes_between_members_as_percent_of_their_mean_size": 19.8}}}, {"quantity": "the mean static electronic polarisability, in Å³", "methods_and_checks": ["ωB97M-V without its VV10 term, in PySCF, with all electrons in x2c-TZVPPall and diffuse functions. The polarisability is the electronic part alone, from the dipole in small static fields. The check that follows covers only the members that are marked as within it. On 16 measured polarisabilities (of hydrides, halides, three metallocenes and OsO4), ωB97M-V is off by a mean of 0.31 Å³ (3.6%), which passes the limit of 6% that was set beforehand, as do its trends."], "members": [{"member": "Ru(CO)", "ωB97M-V": 8.11}, {"member": "Ru(acac)(CO)", "ωB97M-V": 18.6}, {"member": "Ru(acac)2(CO)", "ωB97M-V": 28.9}]}]}